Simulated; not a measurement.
{"formula": "LaICl2", "space_group": "P2_1/m", "property": "effective masses", "method": {"name": "r²SCAN+rVV10 without spin–orbit coupling or phonons, as the bare bands' conductivity masses, averaged over each edge's carriers at 300 K", "program": "The DFT code and BoltzTraP2 26.3.1"}, "notes": ["A carrier's mass is the harmonic mean over directions.", "The distance to the next band is the least at one k-point, among the states within 0.1 eV of the edge.", "A density-of-states mass gives the effective density of states at 300 K, and can lie under the conductivity mass where a band isn't parabolic.", "Spin–orbit coupling on its heavy atoms can change the masses markedly.", "Coordinates of k are in the reciprocal axes of the conventional cell.", "The remaining notes are on the crystal's structure and ground state.", "The gap of a halide in r²SCAN+rVV10 is typically 25 to 35% too narrow, by our tests.", "With spin–orbit coupling a gap in r²SCAN+rVV10 is usually too narrow, so it needn't be nearer the real one than the gap without."], "caution": "Some of these results are doubtful; see the notes after them.", "values": {"electron_mass_mₑ": 32, "electron_masses_by_direction_mₑ": {"at 2° from [101]": 22, "at 4° from [10−1]": 39, "along b": 43}, "electron_density_of_states_mass_mₑ": 16, "effective_density_of_conduction_states_at_300_K_per_cm3": 1.6e+21, "conduction_bottom_at": "Γ", "distance_to_the_next_conduction_band_eV": 0.0, "hole_mass_mₑ": 2.1, "hole_masses_by_direction_mₑ": {"at 4° from a": 0.94, "along b": 3.3, "at 4° from the normal to the ab plane": 19}, "hole_density_of_states_mass_mₑ": 3.1, "effective_density_of_valence_states_at_300_K_per_cm3": 1.4e+20, "valence_top_at": "Γ", "distance_to_the_next_valence_band_eV": 0.13}, "structure": {"cell": {"a": 7.251, "b": 4.486, "c": 7.936, "beta": 113.79}, "sites": [["La", "2e", 0.1745, 0.25, 0.3397], ["I", "2e", 0.7499, 0.25, 0.9348], ["Cl", "2e", 0.0947, 0.25, 0.6758], ["Cl", "2e", 0.6076, 0.25, 0.4181]], "relaxed_in": "r²SCAN+rVV10", "starting_structure": "a calculated one from the Open Quantum Materials Database"}, "ground_state": {"method": "r²SCAN+rVV10", "program": "dft", "energy_above_hull_meV_per_atom": 0, "magnetic_order": "none"}, "notes_on_the_results": {"notes": ["With spin–orbit coupling the conduction bottom is at a point near k = (0, 0.33, 0), so the electrons' masses may differ from these."], "on_the_method": {"known_error": "We have no test on bands as narrow as its electrons', whose masses depend strongly on the functional, and whose real carriers often hop as small polarons, while in our tests the holes' masses of nine semiconductors were 13% off HSE06's."}}, "run_times": {"this_property": ["r²SCAN+rVV10 single point with band energies, 5 runs (8 atoms, 50 k-points): from 7 s (bands at 320 k-points) to 13 s (bands at 72 k-points) on 16 vCPUs, summing to 50 s.", "BoltzTraP2, band interpolation and Boltzmann transport (8 atoms, 15 bands, 586 irreducible k-points): 12 s on 4 vCPUs (AMD EPYC).", "Together these used 14 vCPU-minutes."]}}